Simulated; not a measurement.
{"formula": "Fe5Co2", "space_group": "P-1", "property": "magnetocrystalline anisotropy and orbital moments", "method": {"name": "r²SCAN with spin–orbit coupling, in the projected form, by second variation, summed by tetrahedra, without the spins' canting", "program": "dft", "known_error": "On 20 ferromagnetic metals in our tests, given their measured structures and orders, it had the measured easy direction for 16 and the anisotropy constant within a factor of two for 10, but another order can reverse its sign. r²SCAN has no unique form for spins that can tilt. On 60 random magnets with small cells, in the DFT code but with smearing, older PAW data and coarser k-meshes, the spin–orbit part in its multicollinear form, which we trust less, differed from the projected form's by a median of 21%, and had the other sign for 6."}, "notes": ["The anisotropy field is 2K/M, the magnetic hardness is √(K/μ₀M²), and the bound on the energy product is for a coercivity as large as that field.", "The anisotropy is for 0 K, and includes the dipolar energy. We haven't tested the orbital moments against measurements.", "An element's sites are numbered as they come in the structure.", "The remaining notes are on the crystal's structure and ground state.", "r²SCAN puts the magnetic metals Cr, Fe and Co too low in energy beside many of their compounds, so one that has been made can seem unstable, most of all where that element is among its competing phases.", "r²SCAN can give a metal moments that are too large, or that the real one lacks, and can choose the wrong order."], "values": {"anisotropy_constant_MJ_per_m3": 0.099, "anisotropy_energy_meV_per_magnetic_atom": 0.0071, "easy_axis": "[1 −0.17 −0.19]", "hard_axis": "[0.22 1 −0.64]", "direction_is_clear_of_the_k_point_error": true, "anisotropy_field_T": 0.1, "magnetic_hardness_parameter": 0.14, "bound_on_the_energy_product_kJ_per_m3": 189, "spin_magnetisation_T": 2.48, "orbital_moments_μB": {"spins along [1 −0.17 −0.19]": {"Fe1": 0.051, "Fe2": 0.05, "Fe3": 0.051, "Co": 0.074}, "spins along [1 0.56 0.65]": {"Fe1": 0.052, "Fe2": 0.05, "Fe3": 0.05, "Co": 0.074}}}, "structure": {"cell": {"a": 2.467, "b": 6.182, "c": 6.176, "alpha": 118.27, "beta": 97.43, "gamma": 97.76}, "sites": [["Fe", "1a", 0, 0, 0], ["Fe", "2i", 0.1543, 0.5718, 0.8584], ["Fe", "2i", 0.4293, 0.7169, 0.5708], ["Co", "2i", 0.286, 0.143, 0.7143]], "relaxed_in": "r²SCAN", "starting_structure": "a calculated one from the Alexandria database"}, "ground_state": {"method": "r²SCAN", "program": "dft", "energy_above_hull_meV_per_atom": 43, "magnetic_order": "ferromagnetic"}, "notes_on_the_results": {"notes": ["Spin–orbit coupling is added to the collinear state by second variation. In r²SCAN the spin moments within atomic spheres are Fe1 2.80, Fe2 2.80, Fe3 2.80, Co 2.02 μB. The magnetic atoms are taken to be those of Fe1, Fe2, Fe3 and Co.", "The easiest direction is [1 −0.17 −0.19]. Spins along [1 0.56 0.65] cost 0.0071 meV per magnetic atom more, and along [0.22 1 −0.64], the hardest, 0.0126. The barrier between the first two is K = 0.099 MJ/m³, to within about 0.013 from the k-points and how they are summed.", "In meV per magnetic atom, the energy along [1 0.56 0.65] less that along [1 −0.17 −0.19] is made of +0.0063 from spin–orbit coupling in second variation with smearing, +0.0002 from removing the smearing and +0.0005 from the dipolar fields between the atoms (without a sample's shape). Half the change in each element's spin–orbit energy is Fe +0.0011, Co +0.0051. That splits what two elements cause together equally between them, and would add up to the first part if second order were exact.", "Orbital moments are means over a site's atoms, projected on orthogonalised (Löwdin) atomic orbitals, in second variation, and positive where parallel to the atom's spin.", "The dipolar part is summed over the spin density of the run without spin–orbit coupling. It leaves out each atom's field on itself, taking an atom to be all the points that lie nearest to it.", "In its projected form, r²SCAN sees the spin density only along the direction that is being tested, so a tilt of the spins away from that direction has no exchange field. Symmetry lets the spins cant when they lie along some of these directions. The projected form leaves out the energy of that canting, which can exceed the whole anisotropy, and reverse its sign.", "The finest k-mesh has 4,320 points. The directions' energies are summed on it by tetrahedra, which have no smearing but converge more slowly with the k-mesh. The density, the spin and orbital moments and the elements' shares have a Gaussian smearing of 0.1 eV. The PAW data and the cutoff, of 561 eV, are the defaults of the DFT code.", "The remaining notes are on the crystal's structure and ground state.", "The crystal lies 43 meV per atom above another structure of this formula, one from Alexandria in space group R-3m."]}, "run_times": {"this_property": ["r²SCAN single point (7 atoms, 540 k-points, spin-polarised): 24 s on 8 vCPUs (Intel Xeon).", "NumPy and SciPy, dipolar sum over the spin density: 2 s on 8 vCPUs (Intel Xeon).", "r²SCAN single point with force-theorem magnetic anisotropy, continued from the converged state (7 atoms, 540 k-points, 4,320-point k-mesh for the non-self-consistent bands, spin-polarised): 5.9 min on 8 vCPUs (Intel Xeon).", "Together these used 51 vCPU-minutes."]}}